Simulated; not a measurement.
{"material": "amorphous Si₅₈H₁₇N₁₅O₁₀ at 2.235 g/cm³", "nominal_atomic_percent": {"H": 17.0, "N": 15.0, "O": 10.0, "Si": 58.0}, "how_its_cells_were_made": "Learned potentials (NEPs) cooled 6 melts of about 113 atoms (starting temperature 3000 to 3400 K) at 6.6 to 7.5 K/ps, at the stated density. Of several coolings of each, the amorphous one of lowest energy was annealed by the learned potential PET-MAD. The amorphous ones were 6 from NEP89. VASP, in r²SCAN+rVV10 without spin, then relaxed each glass's atoms at 0 K. Springs hindered gas molecules from forming while it was hot, and O from bonding to C or H. The density is an input. So fast a quench leaves far more dangling bonds than a real film has, and the composition may really crystallise or unmix.", "cell": "Number 4 of 6. One cell's values scatter about the glass's.", "atoms_in_the_cell": {"H": 19, "N": 17, "O": 11, "Si": 65}, "structure": {"method": "A learned potential's quench, last relaxed in r²SCAN+rVV10 by our DFT code.", "cubic_cell_side_angstrom": 11.884, "positions_angstrom": {"H": [[11.02, 9.36, 1.79], [7.08, 11.13, 9.27], [3.12, 2.39, 4.41], [7.13, 8.26, 0.02], [5.3, 1.65, 3.77], [2.15, 8.4, 1.06], [4.21, 0.61, 0.06], [6.22, 3.27, 0.19], [5.88, 11.76, 2.81], [7.27, 11.25, 4.6], [7.06, 10.01, 7.29], [5.37, 11.81, 8.63], [5.85, 9.03, 2.64], [1.59, 11.06, 9.14], [8.13, 9.48, 1.62], [8.71, 9.22, 4.4], [0.57, 8.38, 11.39], [5.17, 7.85, 11.48], [5.12, 8.26, 5.57]], "N": [[7.52, 2.37, 2.07], [6.13, 11.78, 1.83], [5.7, 8.6, 9.04], [9.01, 0.03, 1.58], [7.17, 0.74, 6.87], [8.64, 10.45, 11.08], [9.38, 11.58, 8.46], [1.24, 10.71, 0.2], [5.72, 10.43, 11.29], [3.84, 10.26, 1.38], [4.9, 5.68, 5.91], [7.13, 7.39, 6.94], [11.13, 10.09, 9.99], [7.11, 0.84, 11.5], [8.73, 8.75, 8.89], [10.64, 9.67, 0.9], [3.28, 9.2, 10.71]], "O": [[1.6, 7.33, 4.88], [4.46, 10.72, 3.95], [2.18, 11.74, 5.03], [10.52, 7.51, 3.81], [11.4, 11.24, 4.49], [3.55, 8.3, 3.33], [1.31, 0.17, 2.63], [0.49, 6.95, 2.08], [4.51, 11.73, 6.33], [3.04, 9.44, 5.67], [1.34, 9.64, 3.66]], "Si": [[2.56, 5.74, 11.11], [0.04, 4.73, 5.86], [4.95, 11.36, 0.66], [9.54, 4.6, 6.27], [2.7, 3.88, 7.85], [7.7, 4.3, 4.87], [5.98, 5.71, 1.99], [6.36, 5.62, 10.0], [11.65, 2.2, 8.22], [8.57, 5.07, 9.45], [9.44, 3.18, 8.11], [5.7, 3.39, 10.03], [5.01, 9.05, 10.59], [7.14, 8.75, 8.06], [10.49, 2.25, 3.55], [9.51, 7.15, 8.64], [1.05, 11.21, 3.97], [1.61, 3.98, 2.01], [5.53, 4.04, 5.8], [9.31, 6.57, 0.95], [10.89, 0.09, 7.6], [9.04, 4.5, 11.72], [1.19, 4.7, 9.53], [3.79, 3.62, 11.62], [4.86, 2.92, 7.83], [4.48, 9.54, 2.8], [2.6, 9.62, 0.38], [2.37, 8.63, 4.39], [1.2, 8.12, 8.24], [0.2, 2.78, 10.43], [7.95, 0.53, 5.26], [10.43, 1.1, 1.4], [4.05, 4.22, 2.06], [5.96, 7.05, 5.67], [7.13, 11.18, 10.74], [7.0, 6.79, 0.15], [7.16, 3.82, 1.2], [9.04, 7.76, 4.47], [1.78, 2.34, 0.24], [11.65, 6.57, 9.17], [8.26, 1.05, 8.24], [1.18, 2.76, 6.44], [4.83, 7.02, 8.87], [0.95, 5.86, 0.87], [11.81, 9.72, 11.53], [10.44, 0.49, 5.27], [11.73, 4.26, 3.57], [5.48, 0.69, 7.36], [0.39, 10.33, 8.64], [8.17, 2.4, 3.71], [7.24, 6.37, 3.85], [9.08, 10.33, 0.87], [4.47, 2.87, 3.99], [9.45, 10.2, 9.58], [8.78, 6.8, 6.57], [1.49, 6.64, 6.38], [7.69, 1.99, 10.32], [11.0, 6.22, 11.38], [2.86, 7.71, 9.87], [7.47, 0.82, 1.31], [9.98, 2.46, 11.38], [0.86, 0.3, 1.06], [3.58, 10.95, 5.3], [10.95, 6.37, 2.72], [3.64, 5.93, 7.09]]}}, "density": {"method": "It's an input.", "g_per_cm3": 2.23}, "pressure": {"method": "The static pressure at that density, in r²SCAN+rVV10 by our DFT code.", "known_error": "It was within 1.5 GPa of VASP's in 19 films. It depends on the quench, and isn't a prediction of a deposited film's stress.", "gpa": 0.2}, "thermal_conductivity": {"method": "Calculated by the harmonic theory of Allen and Feldman, in r²SCAN+rVV10 without spin, by our plane-wave PAW DFT code. That relaxed the cell's atoms again at its volume, to 0.003 eV/Å, and found its force constants by perturbation theory, at 500 eV and the k-point (¼, ¼, ¼). They were interpolated to 4×4×4 wavevectors. The long-ranged forces of the Born charges are left out in this cell, and the levels there are smeared by 0.05 eV. A mode's diffusivity sums its couplings to the others by the heat flux, and we gave that sum's delta function a Gaussian's standard deviation of 1.3 meV, which is four spacings of the lower half of the modes. The modes have Bose–Einstein statistics, and the structure is frozen at every temperature. Anharmonicity, the long free paths of sound waves, any electrons' heat and a film's interfaces are left out.", "known_error": "It failed its check, and can read far too low. For 17 films of silicon nitride, silicon and carbon at room temperature, it gave a median 0.7 of the measured value, and 0.4 to 1.0 for eight in ten. It told them apart no better than one constant does. Hydrogenated silicon came out at a third of the measured value, and a bulk diamond-like carbon at under a tenth. Three carbon films read 0.8 to 1.5 at room temperature, and 0.4 to 0.9 at 100 K.", "cautions": ["Some of these results are doubtful; see the notes after them."], "at_300_k_w_per_m_k": 0.621, "along_x_y_and_z_at_300_k_w_per_m_k": [0.724, 0.507, 0.633], "by_temperature_w_per_m_k": {"100 K": 0.347, "150 K": 0.469, "200 K": 0.544, "250 K": 0.59, "300 K": 0.621, "400 K": 0.657, "500 K": 0.677, "600 K": 0.688}, "notes_on_the_results": {"cautions": ["In this cell, halving or doubling the Gaussian changes the value at 100 K by 10%.", "Its response to a field was very uneven, or off by over 10% by the program's estimate, so it was run again without the field."]}}, "run_times": ["r²SCAN+rVV10 relaxation, perturbation theory with a field and Allen–Feldman sums in our DFT code (112 atoms): 1,014 s on 16 vCPUs (AMD EPYC).", "r²SCAN+rVV10 relaxation, perturbation theory and Allen–Feldman sums in our DFT code (112 atoms): 810 s on 16 vCPUs (AMD EPYC)."]}